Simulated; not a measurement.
{"formula": "Sc2Rh3Pt3", "space_group": "Pmmm", "property": "optical response and colour of a metal", "method": {"name": "r²SCAN", "program": "dft", "known_error": "In our tests on 21 metals, its reflectance near 633 nm missed the measured one by 4 percentage points in the median, but by 19 to 28 in copper, TiN and AuAl₂, and in an earlier test by 38 in VN."}, "notes": ["The spectrum is that of independent particles, without local fields or spin–orbit coupling. The free electrons' damping isn't calculated, but taken as 0.1 eV. The transitions between bands are smeared by 0.1 eV, and their lifetimes, which would smooth peaks and dips, are left out.", "A reflectance is a flat surface's at normal incidence, and the colour is that of its mirror reflection in daylight. They and ε are means over polarisations. The film is free-standing and has that mean ε, and the sunlight is AM1.5G. The sphere is far smaller than the wavelength, and a value for a range is a mean over photon energy. The dip is the lowest clear local minimum from 390 to 750 nm, and its place is only rough.", "The lowest plasmon is taken as the first energy at which ε₁ rises through zero with an ε₂ under 2, or under 5 if that zero is sharp. The strongest peak of energy loss can lie far higher. Over 8 eV ε₁ often grazes zero, so the plasmon can be many eV wide, and another zero could have counted. Its energy hasn't been tested against measurement."], "values": {"unscreened_plasma_energy_of_free_electrons_eV": 5.7, "least_unscreened_plasma_energy_over_polarisations_eV": 5.56, "polarisation_of_plasmon_and_onset": "none, as they are those of the mean ε", "lowest_plasmon_eV": 11.59, "interband_onset_eV": null, "reflectance_percent": {"450 nm": 57, "550 nm": 47, "633 nm": 61, "650 nm": 63}, "permittivity_at_633_nm": {"ε1": -7.3, "ε2": 19}, "dip_in_reflectance": {"wavelength_nm": 540, "reflectance_percent": 47}, "interband_ε2": {"0.5 eV": 28, "0.75 eV": 41, "1 eV": 44, "1.25 eV": 40, "1.5 eV": 37, "2 eV": 17, "3 eV": 25, "5 eV": 8.7}, "plasmonic_quality_−ε1/ε2_at_633_nm": 0.39, "colour_CIELAB": {"L*": 76, "a*": 10, "b*": -6, "C*": 11}, "sunlight_absorbed_by_an_opaque_piece_percent": 37, "daylight_through_a_10_nm_film_percent": 25, "width_of_hyperbolic_range_eV": 0.0, "absorption_of_a_small_sphere_in_water_um2_per_um3": {"400 to 700 nm": 11, "700 to 1350 nm": 3.7}, "mean_interband_ε2_from_800_to_2500_nm": 39}, "structure": {"cell": {"a": 3.933, "b": 3.969, "c": 7.809}, "sites": [["Sc", "2q", 0, 0, 0.2467], ["Rh", "1b", 0.5, 0, 0], ["Rh", "1d", 0.5, 0, 0.5], ["Rh", "1e", 0, 0.5, 0], ["Pt", "1g", 0, 0.5, 0.5], ["Pt", "2t", 0.5, 0.5, 0.2479]], "relaxed_in": "r²SCAN", "starting_structure": "a calculated one from the Alexandria database"}, "ground_state": {"method": "r²SCAN", "program": "dft", "energy_above_hull_meV_per_atom": 0, "magnetic_order": "none"}, "notes_on_the_results": {"notes": ["The free electrons' plasma energy is 5.70 eV (5.8 along a, 5.7 along b and 5.6 along c). The mean ε₁ first rises through zero at 2.15 eV, but with an ε₂ of 15 that is too damped to count as a plasmon. The lowest zero that is sharp, or has little loss, is the plasmon at 11.59 eV.", "Up to 8 eV, the mean ε₂ of the transitions between bands has local peaks of 45 at 0.9 eV, 25 at 2.7 eV and 18 at 4.1 eV. It is already over 1 at 0.3 eV, the lowest energy that is looked at, so no onset is given. A clear window, in which it stays under 1 just above the plasmon, is looked for only where the plasmon lies under 5 eV.", "At 633 nm, depending on the polarisation, it reflects 61% along a, 60% along b and 63% along c, a contrast of 3 points.", "Between 0.5 and 5 eV, a small sphere of it in water absorbs with its most prominent peak at 3.62 eV, where its cross-section for each volume is 29 μm² per μm³ and ε is −1.9 + 10i for the polarisation that absorbs most. By 5 eV that cross-section has risen further, to 52. The sphere's plasmon needs ε₁ near −3.5 and a small ε₂.", "From 2.67 eV to 3.06 eV, ε₁ is negative for one polarisation and positive for another, and that is the widest of several such stretches. But to count as hyperbolic it has to be larger in size than ε₂ in both, and no such range is 0.05 eV wide. Within that stretch it comes nearest at 2.78 eV, where ε is 1.3 + 25i along a, −6.3 + 26i along b and 5.4 + 23i along c."]}, "run_times": {"this_property": ["r²SCAN single point with independent-particle optics (8 atoms, 486 k-points, 144 bands, k·p interpolation between the k-points): 2.9 min on 4 vCPUs (AMD EPYC)."]}}